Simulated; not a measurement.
{"formula": "Cu3NbSe4", "space_group": "P-43m", "property": "pair of antisites", "of": {"defect": "Cu and Nb on each other's sites", "charge": 0}, "method": {"name": "r²SCAN supercell, relaxed in a fixed cell", "program": "dft", "known_error": "It wasn't checked against measurement; in our tests larger cells changed it by up to 0.52 eV, and may change it by more where the two atoms aren't neighbours or leave their sites."}, "notes": ["Two nearby atoms of unlike elements, from among Cu and Nb, were exchanged in a supercell of 64 atoms that repeats every 11.3 Å, and all atoms were relaxed in the fixed cell.", "Only the neutral defect was calculated, though in a crystal with a gap a charged one may cost less.", "The remaining notes are on the crystal's structure and ground state.", "r²SCAN puts Cu's and Ag's filled d levels too high, so such a compound's gap is typically 0.6 to 1.1 eV too narrow, and can close."], "values": {"energy_to_exchange_two_nearby_atoms_eV": 3.07}, "structure": {"cell": {"a": 5.663}, "sites": [["Cu", "3c", 0, 0.5, 0.5], ["Nb", "1b", 0.5, 0.5, 0.5], ["Se", "4e", 0.2505, 0.2505, 0.2505]], "relaxed_in": "r²SCAN", "starting_structure": "a calculated one from the Materials Project"}, "ground_state": {"method": "r²SCAN", "program": "dft", "energy_above_hull_meV_per_atom": 0, "magnetic_order": "none"}, "notes_on_the_results": {"notes": ["The pair is Cu–Nb (2.83 Å), whose exchange takes 3.07 eV.", "The mean distance to the atoms that were nearest to each site goes from 2.45 to 2.49 Å with Nb on Cu's site (4 Se) and from 2.45 to 2.47 Å with Cu on Nb's site (4 Se).", "It has a moment of 1.32 μB. This cell's electrons don't divide between the spins in whole numbers, as a lone defect's would, so its moment is unsure. The crystal's gap in r²SCAN is 1.54 eV, and the swap leaves 1.0 electrons in it, about 0.3 eV above the valence band, and 2.0 empty states in it, about 0.5 eV above the valence band, and 2.0 empty states in it, about 1.2 eV above the valence band. Further filled levels lie up to about 0.2 eV above the valence band.", "A learned potential (PET-OMat) gave DFT its first guess, and found no other low minimum by pushing the atoms around this pair, leaving aside any in which it goes back."]}, "run_times": {"this_property": ["The learned potential PET-OMat, relaxations of a supercell with an antisite pair (64 atoms, 1 defect position): 31 s on 16 vCPUs (AMD EPYC).", "r²SCAN relaxation in a fixed cell, 3 runs (64 atoms, 4 k-points): from 19 s (4 steps) to 44 s (spin-polarised, 5 steps) on 16 vCPUs (AMD EPYC), summing to 87 s.", "r²SCAN single point, 3 runs (64 atoms, spin-polarised): from 30 s (4 k-points) to 2.7 min (3×3×3 k-mesh) on 16 vCPUs (AMD EPYC), summing to 3.8 min.", "r²SCAN single point, 2 runs (8 atoms): 5 s (32 k-points) and 9 s (6×6×6 k-mesh) on 4 vCPUs (AMD EPYC).", "Together these used 93 vCPU-minutes.", "Its runs, timed or not, include those on the perfect crystal."]}}